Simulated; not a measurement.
{"what": "The least recoil energy that knocks Br off a surface, as in sputtering and in the ion step of plasma atomic layer etching", "surface": "Si(100)-(2×1), with one H on each dimer atom, then modified (H replaced by Br: 4 in the cell, or 3.4 per nm²)", "kick": "It's given to the Br atom, along the outward normal.", "series": "Other records change the material, its ending, the modifier, its coverage, the kicked atoms or the angle.", "method": "Born–Oppenheimer molecular dynamics in plane-wave PAW DFT, with r²SCAN in VASP, a cutoff of 400 eV and no dipole correction. It has a shifted 2×2 mesh, Gaussian smearing of 0.08 eV, whose free energy it follows, and the PAW files Br, H and Si.", "search": "The kicked atoms are given one common velocity, and the rest start still, at 0 K. Velocity Verlet moves them on VASP's forces, with no thermostat and a time step that keeps each move under about 0.1 Å. As bonds stretch, the electrons are solved again from spin-polarised starts, and a lower state is taken. A trial near the threshold then goes back to about where that state became the lower. The energy that it still gains is added to the outward motion of the kicked atoms and their ligands. A trial ends once the leading atom has turned back, or has come clear, with whatever it carries, by 2.5 Å more than the covalent radii's sum and at least 4 Å, or by 0.8 Å less once it's over the whole slab and pulled by under 0.2 eV/Å. One that does neither in 1.6 ps or 700 steps, or that nears the slab's next image, counts as not leaving. One that is clear counts as leaving if it has energy to spare. That is its kinetic energy along the normal, less the binding that remains and the numerical drift of the total energy, of which a hot molecule, or one with atoms that weren't kicked, is charged only its rise's share. The binding comes from the slab and the fragment calculated apart, each neutral and as it stands. Kicks are tried until one that takes it off and one that doesn't lie within 6%. That assumes that a stronger kick never does less, which can fail where the atom runs into others or can take them with it. Where that seemed likely, a weaker kick was tried too.", "limits": "This is one site and one direction, and counts only the first flight. What leaves is taken to be neutral, and the electrons stay in their lowest state that was found. Their total spin is free to change, which a real flight may be too quick for, and would then cost more. There are no vibrations, which would spread the threshold, and no spin–orbit coupling, which would lower it for a heavy open-shell atom. It isn't the ion energy at which sputtering begins, since an ion passes on only part of its energy, and that has to be turned outwards.", "check_against_measurements": "Three thresholds in r²SCAN were checked against electron-beam damage. A threshold's largest part is the energy to free an atom, which was checked by 24 elements' cohesive energies, without zero-point or spin–orbit terms. In r²SCAN those are a mean of 0.36 eV (6%) off, and the differences between elements 0.51 eV (25%), of which 94% have the right sign. The three thresholds meet the marks that were set beforehand, but those differences miss theirs, of 20%, so a comparison between elemental solids is rough. Its bonds to other elements weren't checked.", "slab": "Br₄H₂₀Si₅₆, over 118 Å². The slab was cut from the bulk crystal, with 7 atomic layers and an H-capped back. The lowest 2 layers and their H are held. Of the surface before its modification: This is the flat monohydride, whereas a wafer that was last cleaned in HF is rougher and richer in H. The modified layer is the lowest, in r²SCAN+rVV10 in our DFT code, of those that learned potentials proposed after 5,973 trial structures. A plasma leaves a layer that is less ordered, and often thicker. Its lattice is r²SCAN+rVV10's, from our DFT code. Its free atoms were relaxed in r²SCAN in VASP, to a largest force of 0.04 eV/Å.", "threshold_in_r²SCAN": {"eV": 4.89, "between_eV": [4.756, 5.018], "found": "where the spare energy vanishes, by interpolation", "the_Br_leaves_just_above_it_as": "Br", "ratio_to_the_frozen_removal_energy": 1.34}, "the_kicked_atoms": {"about": "In r²SCAN, before the kick. Bonds are judged by distance, up to 1.25 times the covalent radii's sum, but none is counted between a compound's cations, and only one for an H on a non-metal. Bader's charges scatter by about 0.1 e between like atoms, and divide a bond between the host's own atoms unreliably.", "kicked_mass_Da": 79.9, "depth_of_the_Br_under_the_highest_atom_Å": 0.0, "bonds_to_the_rest_Å": {"Br–Si": [2.24]}, "Bader_charges_e": {"the_kicked_Br": -0.67, "mean_of_the_atoms_that_hold_it": {"Si": 0.52}}, "the_slab's_gap_on_these_k_points_eV": 1.64}, "frozen_removal_energy": {"about": "The energy to take the kicked atoms far away with every atom frozen, theirs and the slab's, as single points on the r²SCAN structure. The slab and the free atoms are each neutral, and each the lowest that a few starting spins led to. The other methods start from r²SCAN's electronic states, and only rVV10 has long-range dispersion. Nothing relaxes, so it's more than a desorption energy.", "eV": {"r²SCAN": 3.65, "r²SCAN+rVV10": 3.78, "PBEsol": 3.84, "RPBE": 3.33, "HSE06": 3.6}, "the_methods": "agree that it costs energy", "spread_eV": 0.51, "spread_%_of_r²SCAN's": 14.0, "moments_in_r²SCAN_μB": {"free Br": 1, "the slab that is left": 1.0}}, "trials_in_r²SCAN": [{"kick_eV": 4.756, "outcome": "Br comes clear, but would fall back", "after_fs": 159, "steps_calculated": 73, "highest_rise_Å": 2.83, "kinetic_energy_along_the_normal_eV": 0.3, "binding_that_remains_eV": 0.44, "spare_eV": -0.18, "gained_by_changes_of_spin_state_eV": 0.03, "drift_of_the_total_energy_%_of_the_kick": 0.9}, {"kick_eV": 5.018, "outcome": "Br leaves", "after_fs": 144, "steps_calculated": 66, "highest_rise_Å": 2.92, "kinetic_energy_along_the_normal_eV": 0.6, "binding_that_remains_eV": 0.38, "spare_eV": 0.17, "gained_by_changes_of_spin_state_eV": 0.02, "drift_of_the_total_energy_%_of_the_kick": 0.8}, {"kick_eV": 5.409, "outcome": "Br leaves", "after_fs": 128, "steps_calculated": 59, "highest_rise_Å": 3.0, "kinetic_energy_along_the_normal_eV": 1.07, "binding_that_remains_eV": 0.32, "spare_eV": 0.7, "gained_by_changes_of_spin_state_eV": 0.02, "drift_of_the_total_energy_%_of_the_kick": 0.8}], "the_slowest_flight_that_left": {"about": "In r²SCAN, after the kick of 5.018 eV. The rise, the kinetic energy and the pull are along the normal, for the centre of mass of the kicked atoms with any ligands that hung on them, less any that have broken away. Their moment is that within the PAW spheres, which hold only part of it.", "columns": ["fs", "rise_Å", "kinetic_energy_eV", "the_cell's_potential_energy_eV", "pull_back_eV_per_Å", "moment_μB"], "rows": [[16.19, 0.54, 4.18, 0.78, 2.23, 0.0], [31.59, 1.0, 3.14, 1.63, 2.23, 0.0], [53.59, 1.54, 2.0, 2.69, 1.94, 0.0], [77.79, 2.01, 1.19, 3.5, 1.47, 0.0], [110.79, 2.51, 0.75, 3.88, 0.52, 0.44]], "hardest_pull_eV_per_Å": 2.3, "at_a_rise_of_Å": 0.75, "as_Br_comes_clear": {"angle_from_the_normal_deg": 21, "kinetic_energy_of_its_sideways_motion_eV": 0.09, "kinetic_energy_of_the_slab_eV": 0.42, "largest_move_of_an_atom_of_the_slab_Å": 0.35}}, "least_energy_of_a_particle_that_could_give_the_kick": {"about": "By the kinematics of one elastic head-on collision, from the r²SCAN threshold. They hold only for one direct hit from behind the atom, as by an electron that has crossed a thin foil, and aren't thresholds for a plasma's ions.", "an_ion_eV": {"He": 26.9, "Ne": 7.6, "Ar": 5.5, "Kr": 4.89, "Xe": 5.2}, "an_electron_keV": 155.0}, "tests_of_the_method": {"The frozen removal energy in r²SCAN on a Γ-centred 3×3 mesh": {"eV": 3.65, "difference_eV": 0.0, "difference_%": 0.0}}, "structure": {"about": "In Å, with atoms counted from 0.", "cell": [[10.872, 0.0, 0.0], [0.0, 10.872, 0.0], [0.0, 0.0, 25.0]], "symbols": ["Si", "Si", "Si", "Si", "Si", "Si", "Si", "Si", "Si", "Si", "Si", "Si", "Si", "Si", "Si", "Si", "H", "H", "H", "H", "H", "H", "H", "H", "H", "H", "H", "H", "H", "H", "H", "H", "Si", "Si", "Si", "Si", "Si", "Si", "Si", "Si", "Si", "Si", "Si", "Si", "Si", "Si", "Si", "Si", "Si", "Si", "Si", "Si", "Si", "Si", "Si", "Si", "Si", "Si", "Si", "Si", "Si", "Si", "Si", "Si", "Si", "Si", "Si", "Si", "Si", "Si", "Si", "Si", "H", "Br", "H", "Br", "H", "Br", "H", "Br"], "positions": [[5.436, 5.436, 2.928], [8.154, 8.154, 2.928], [5.436, 0.0, 2.928], [8.154, 2.718, 2.928], [0.0, 5.436, 2.928], [2.718, 8.154, 2.928], [0.0, 0.0, 2.928], [2.718, 2.718, 2.928], [9.513, 6.795, 4.287], [1.359, 9.513, 4.287], [9.513, 1.359, 4.287], [1.359, 4.077, 4.287], [4.077, 6.795, 4.287], [6.795, 9.513, 4.287], [4.077, 1.359, 4.287], [6.795, 4.077, 4.287], [4.63, 4.63, 2.006], [6.242, 6.242, 2.006], [7.348, 7.348, 2.006], [8.959, 8.959, 2.006], [4.632, 10.068, 2.0], [6.239, 0.804, 2.0], [7.35, 1.914, 2.0], [8.957, 3.522, 2.0], [0.804, 6.239, 2.0], [10.068, 4.632, 2.0], [3.522, 8.957, 2.0], [1.914, 7.35, 2.0], [0.806, 0.806, 2.006], [10.066, 10.066, 2.006], [1.912, 1.912, 2.006], [3.524, 3.524, 2.006], [8.176, 5.414, 5.642], [0.024, 8.13, 5.644], [8.131, 0.022, 5.642], [10.847, 2.742, 5.644], [2.696, 5.458, 5.642], [5.411, 8.178, 5.644], [2.74, 10.849, 5.642], [5.46, 2.694, 5.644], [1.361, 6.793, 7.083], [4.075, 9.515, 7.083], [1.359, 1.36, 6.916], [4.077, 4.077, 6.916], [6.794, 6.795, 6.916], [9.513, 9.513, 6.916], [6.797, 1.357, 7.083], [9.511, 4.079, 7.083], [0.0, 5.436, 8.482], [2.718, 8.154, 8.482], [0.0, 0.001, 8.233], [2.718, 2.719, 8.233], [5.436, 5.436, 8.233], [8.153, 8.154, 8.233], [5.436, 0.0, 8.482], [8.154, 2.718, 8.482], [4.159, 6.731, 9.723], [6.86, 9.431, 9.723], [4.012, 1.442, 9.722], [6.712, 4.142, 9.723], [9.448, 6.878, 9.722], [1.277, 9.578, 9.723], [9.595, 1.295, 9.723], [1.424, 3.995, 9.723], [3.226, 4.928, 10.914], [5.939, 7.651, 10.964], [2.21, 0.509, 10.914], [4.932, 3.222, 10.963], [7.646, 5.945, 10.914], [10.368, 8.658, 10.963], [8.662, 10.364, 10.914], [0.503, 2.215, 10.964], [0.143, 2.576, 12.362], [8.261, 5.332, 12.983], [10.729, 8.296, 12.362], [8.049, 10.976, 12.984], [5.293, 2.86, 12.362], [2.614, 5.541, 12.984], [5.579, 8.011, 12.363], [2.825, -0.104, 12.983]], "held_atoms": [0, 1, 2, 3, 4, 5, 6, 7, 8, 9, 10, 11, 12, 13, 14, 15, 16, 17, 18, 19, 20, 21, 22, 23, 24, 25, 26, 27, 28, 29, 30, 31], "kicked_atoms": [73], "direction_of_the_kick": [0, 0, 1], "moves_of_over_0.2_Å_by_the_end_of_the_trial_at_5.018_eV": {"Si 52": [0.13, -0.02, 0.24], "Si 53": [0.02, -0.13, 0.25], "Si 59": [0.04, -0.06, 0.29], "Si 60": [0.06, -0.04, 0.29], "Si 65": [-0.1, 0.1, 0.32], "Si 68": [-0.1, 0.1, 0.16], "Br 73": [-0.34, 0.34, 2.92], "H 74": [0.09, 0.13, 0.14], "H 76": [-0.13, -0.08, 0.14], "H 78": [-0.1, 0.1, 0.31]}}, "run_times": ["r²SCAN relaxation in VASP (80 atoms): 196 s on 32 vCPUs (AMD EPYC).", "single point in VASP (r²SCAN), 7 runs (79 to 80 atoms): 58 to 432 s each on 32 vCPUs (AMD EPYC, Intel Xeon).", "single points of a free atom or molecule in VASP, in several spin states (r²SCAN) (1 atoms): 54 s on 16 vCPUs (AMD EPYC).", "a leg of a r²SCAN trajectory in VASP, 3 runs (80 atoms): 2,041 to 3,494 s each on 32 vCPUs (AMD EPYC, Intel Xeon).", "single points in VASP (r²SCAN, r²SCAN+rVV10, PBEsol, RPBE), 2 runs (79 to 80 atoms): 150 to 239 s each on 32 vCPUs (AMD EPYC, Intel Xeon).", "single points of a free atom or molecule in VASP, in several spin states (r²SCAN, r²SCAN+rVV10, PBEsol, RPBE) (1 atoms): 83 s on 16 vCPUs (AMD EPYC).", "r²SCAN single point in VASP, with Bader's charges by critic2 (80 atoms): 97 s on 32 vCPUs (AMD EPYC).", "single points in VASP (r²SCAN, HSE06), 2 runs (79 to 80 atoms): 764 to 1,194 s each on 32 vCPUs (AMD EPYC).", "single points of a free atom or molecule in VASP, in several spin states (r²SCAN, HSE06) (1 atoms): 62 s on 16 vCPUs (Intel Xeon)."]}